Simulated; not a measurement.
{"formula": "TlSc(CO3)2", "space_group": "C2/c", "property": "Bader charges", "method": {"name": "r²SCAN, with Bader's analysis of the density", "program": "our DFT code", "known_error": "In our tests on over 100 crystals, our DFT code's and VASP's mean charges of an element differed by 0.01 e in the median, and by about 0.3 e at most, in perchlorates, where our DFT code's match a calculation with all the electrons."}, "notes": ["A Bader charge is not an oxidation state: in a salt it's usually smaller, and in an alloy it also counts how the atoms share the space.", "Our own script averages the atoms' charges, and gives any maximum of the density on a bond between two like atoms of a non-metal or metalloid to those atoms.", "The values leave out spin–orbit coupling.", "The remaining notes are on the crystal's structure and ground state.", "The gap in r²SCAN is typically 20 to 30% too narrow, by our tests."], "values": {"mean_charges_e": {"Tl": 0.84, "Sc": 2.22, "C": 2.4, "O": -1.31}, "mean_basin_volumes_Å3": {"Tl": 27.8, "Sc": 8.5, "C": 3.1, "O": 14.9}}, "structure": {"cell": {"a": 8.456, "b": 9.612, "c": 6.788, "beta": 107.39}, "sites": [["Tl", "4e", 0, 0.1003, 0.25], ["Sc", "4e", 0, 0.6639, 0.25], ["C", "8f", 0.2018, 0.3882, 0.2119], ["O", "8f", 0.0852, 0.3306, 0.0682], ["O", "8f", 0.163, 0.1781, 0.7056], ["O", "8f", 0.1837, 0.4894, 0.7753]], "relaxed_in": "r²SCAN", "starting_structure": "a calculated one from the Alexandria database"}, "ground_state": {"method": "r²SCAN", "program": "our DFT code", "energy_above_hull_meV_per_atom": 0, "magnetic_order": "none"}, "run_times": {"this_property": ["Our DFT code, r²SCAN single point with Bader charges (20 atoms, 144 k-points): 11 s on 16 vCPUs (AMD EPYC)."]}}